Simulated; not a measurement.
{"formula": "C5H7Br2ClN2O", "space_group": "P2_1/c", "property": "electric field gradients and quadrupole couplings", "method": {"name": "r²SCAN+rVV10", "program": "dft", "known_error": "In our tests on 74 crystals, 83 quadrupole couplings of various elements lay typically 10% from the measured ones, and within 25% four times in five, though small ones can be far off."}, "notes": ["The gradients are for atoms at rest. Vzz is the tensor's principal value of largest size. A coupling is the size of eQVzz/h, for the isotope's tabulated quadrupole moment Q (Stone, IAEA, INDC(NDS)-0833, 2021). A site's number counts its element's sites in the structure's order.", "Our tests had no ²H, and no ¹⁴N in a molecule. Where water or a CH₃, NH₃ or NH₄ group turns, a measured coupling is an average, and can be far smaller.", "The remaining notes are on the crystal's structure and ground state.", "In a crystal of molecules, the gap in r²SCAN+rVV10 was typically 35 to 45% narrower than by G₀W₀ in our tests."], "caution": "Some of these results are doubtful; see the notes after them.", "values": {"sites": {"C1": {"Vzz_1e21_V_per_m2": 3.4, "asymmetry": 0.36}, "C2": {"Vzz_1e21_V_per_m2": -2.18, "asymmetry": 0.8}, "C3": {"Vzz_1e21_V_per_m2": 2.41, "asymmetry": 0.85}, "C4": {"Vzz_1e21_V_per_m2": -2.44, "asymmetry": 0.99}, "C5": {"Vzz_1e21_V_per_m2": -3.09, "asymmetry": 0.41}, "H1": {"Vzz_1e21_V_per_m2": 2.62, "asymmetry": 0.06, "isotope": "2H", "quadrupole_coupling_size_MHz": 0.181, "highest_NQR_line_MHz": 0.139}, "H2": {"Vzz_1e21_V_per_m2": 3.41, "asymmetry": 0.18, "isotope": "2H", "quadrupole_coupling_size_MHz": 0.236, "highest_NQR_line_MHz": 0.188}, "H3": {"Vzz_1e21_V_per_m2": 2.54, "asymmetry": 0.21, "isotope": "2H", "quadrupole_coupling_size_MHz": 0.176, "highest_NQR_line_MHz": 0.141}, "H4": {"Vzz_1e21_V_per_m2": 2.93, "asymmetry": 0.19, "isotope": "2H", "quadrupole_coupling_size_MHz": 0.203, "highest_NQR_line_MHz": 0.162}, "H5": {"Vzz_1e21_V_per_m2": 2.76, "asymmetry": 0.08, "isotope": "2H", "quadrupole_coupling_size_MHz": 0.191, "highest_NQR_line_MHz": 0.147}, "H6": {"Vzz_1e21_V_per_m2": 3.72, "asymmetry": 0.1, "isotope": "2H", "quadrupole_coupling_size_MHz": 0.257, "highest_NQR_line_MHz": 0.2}, "H7": {"Vzz_1e21_V_per_m2": 3.55, "asymmetry": 0.12, "isotope": "2H", "quadrupole_coupling_size_MHz": 0.245, "highest_NQR_line_MHz": 0.191}, "O": {"Vzz_1e21_V_per_m2": -13.4, "asymmetry": 0.85, "isotope": "17O", "quadrupole_coupling_size_MHz": 8.27, "highest_NQR_line_MHz": 2.24}, "N1": {"Vzz_1e21_V_per_m2": -4.1, "asymmetry": 0.82, "isotope": "14N", "quadrupole_coupling_size_MHz": 2.03, "highest_NQR_line_MHz": 1.94}, "N2": {"Vzz_1e21_V_per_m2": -7.18, "asymmetry": 0.47, "isotope": "14N", "quadrupole_coupling_size_MHz": 3.55, "highest_NQR_line_MHz": 3.08}, "Br1": {"Vzz_1e21_V_per_m2": 80.0, "asymmetry": 0.04, "isotope": "79Br", "quadrupole_coupling_size_MHz": 597, "highest_NQR_line_MHz": 299}, "Br2": {"Vzz_1e21_V_per_m2": 79.4, "asymmetry": 0.12, "isotope": "79Br", "quadrupole_coupling_size_MHz": 592, "highest_NQR_line_MHz": 297}, "Cl": {"Vzz_1e21_V_per_m2": 1.55, "asymmetry": 0.76, "Vzz_axis": "at 34° to the line to its nearest atom, an H", "isotope": "35Cl", "quadrupole_coupling_size_MHz": 3.06, "highest_NQR_line_MHz": 1.67}}}, "structure": {"cell": {"a": 6.55, "b": 16.894, "c": 8.171, "beta": 94.68}, "sites": [["C", "4e", 0.0205, 0.0219, 0.2333], ["C", "4e", 0.0593, 0.1642, 0.2625], ["C", "4e", 0.1241, 0.0902, 0.2035], ["C", "4e", 0.1512, 0.5254, 0.1749], ["C", "4e", 0.2139, 0.5966, 0.1179], ["H", "4e", 0.0724, 0.5343, 0.6872], ["H", "4e", 0.0867, 0.2172, 0.7857], ["H", "4e", 0.1595, 0.7171, 0.1117], ["H", "4e", 0.2779, 0.2391, 0.1781], ["H", "4e", 0.3447, 0.6054, 0.0473], ["H", "4e", 0.4208, 0.7396, 0.4619], ["H", "4e", 0.4005, 0.7021, 0.8139], ["O", "4e", 0.4914, 0.7175, 0.9098], ["N", "4e", 0.1081, 0.6626, 0.1504], ["N", "4e", 0.148, 0.2334, 0.2388], ["Br", "4e", 0.2944, 0.0676, 0.6294], ["Br", "4e", 0.3543, 0.0885, 0.0813], ["Cl", "4e", 0.2216, 0.6623, 0.5986]], "relaxed_in": "r²SCAN+rVV10", "starting_structure": "a measured one from the Crystallography Open Database"}, "ground_state": {"method": "r²SCAN+rVV10", "program": "dft", "energy_above_hull_meV_per_atom": 204, "magnetic_order": "none"}, "notes_on_the_results": {"notes": ["By Löwdin's projections, Cl's p orbital along the axis of Vzz holds 1.86 electrons, and the two across it 1.90 each on average. These counts move charge from anions to cations, so they compare only between sites with like neighbours, and to about 0.03 electron. In our tests an imbalance of under 0.2 electron followed the gradient poorly.", "Where the asymmetry is near 1, Vzz's sign and axis say little.", "The remaining notes are on the crystal's structure and ground state.", "Its volume ends 5% smaller than in the measured structure from which it began. The calculation leaves out thermal and zero-point expansion."]}, "run_times": {"this_property": ["r²SCAN+rVV10 single point with electric field gradients (72 atoms, 48 k-points): 23 s on 16 vCPUs (Intel Xeon).", "r²SCAN+rVV10 single point (72 atoms, 48 k-points): 62 s on 16 vCPUs (Intel Xeon).", "Together these used 23 vCPU-minutes."]}}